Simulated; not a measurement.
{"formula": "Nb3MoMn8", "space_group": "P1", "property": "plasma frequency and Fermi velocity", "method": {"name": "r²SCAN", "program": "The DFT code and BoltzTraP2 26.3.1", "known_error": "In our tests on 28 metals, its plasma frequencies missed the measured ones by 13% in the median and were mostly too high, most of all in the magnets Fe and FeSn, at 1.7 and 2.6 times the measured."}, "notes": ["BoltzTraP2 interpolated the bands from 2368 irreducible k-points. The sums over the Fermi surface are at 300 K, without spin–orbit coupling. The plasma frequency is Drude's, unscreened. All electrons are taken to have one mean free path λ, which isn't calculated. Correlations that make electrons heavier are left out.", "These are the figures of the magnetic order that is given, and can change much with that order.", "The remaining notes are on the crystal's structure and ground state.", "A non-collinear magnetic order, of which none was calculated, may be lower.", "r²SCAN can give a metal moments that are too large, or that the real one lacks, and can choose the wrong order."], "values": {"plasma_frequency_eV": 1.11, "rms_fermi_velocity_1e5_m_per_s": 0.96, "resistivity_times_mean_free_path_1e-16_ohm_m2": 41.1, "lowest_plasma_frequency_eV": 1.0, "highest_plasma_frequency_eV": 1.28, "resistivity_times_mean_free_path_along_best_axis_1e-16_ohm_m2": 32.7, "resistivity_times_mean_free_path_along_worst_axis_1e-16_ohm_m2": 49.1}, "structure": {"cell": {"a": 4.949, "b": 4.974, "c": 8.045, "alpha": 90.74, "beta": 90.03, "gamma": 119.49}, "sites": [["Nb", "1a", 0, 0, 0], ["Nb", "1a", 0.0174, 0.0271, 0.3755], ["Nb", "1a", 0.6597, 0.3172, 0.8614], ["Mo", "1a", 0.6691, 0.3275, 0.5036], ["Mn", "1a", 0.0053, 0.5055, 0.1872], ["Mn", "1a", 0.1731, 0.8346, 0.68], ["Mn", "1a", 0.1818, 0.3468, 0.6904], ["Mn", "1a", 0.3476, 0.6736, 0.945], ["Mn", "1a", 0.3542, 0.679, 0.431], ["Mn", "1a", 0.515, 0.0159, 0.1882], ["Mn", "1a", 0.5267, 0.4953, 0.1897], ["Mn", "1a", 0.7017, 0.8469, 0.6845]], "relaxed_in": "r²SCAN", "starting_structure": "a calculated one from the Alexandria database"}, "ground_state": {"method": "r²SCAN", "program": "dft", "energy_above_hull_meV_per_atom": 47, "magnetic_order": "antiferromagnetic"}, "notes_on_the_results": {"notes": ["The plasma frequency is 1.28 eV at 11° from a, 1.03 at 10° from c and 1.00 at 10° from the normal to the ac plane, with a root mean square of 1.11. On their own k-mesh, these sums have 0.74 states per eV and atom at the Fermi level.", "The resistivity times λ is 32.7 × 10⁻¹⁶ Ω m² at 11° from a, 45.3 at 11° from c and 49.1 at 12° from the normal to the ac plane, with a harmonic mean of 41.1.", "The remaining notes are on the crystal's structure and ground state.", "The crystal's relaxation began in space group P3m1 with 12 atoms in the primitive cell, and didn't keep that symmetry."]}, "run_times": {"this_property": ["r²SCAN single point with band energies, 22 runs (24 atoms, 300 k-points, spin-polarised): from 3.6 min (bands at 160 k-points) to 5.9 min (bands at 226 k-points) on 16 vCPUs (AMD EPYC), summing to 1.8 h.", "BoltzTraP2, band interpolation and Boltzmann transport, 4 runs (24 atoms): from 8 s (26 bands, 121 irreducible k-points) to 48 s (28 bands, 2,368 irreducible k-points) on 4 vCPUs (AMD EPYC), summing to 79 s.", "Together these used 29 vCPU-hours."]}}